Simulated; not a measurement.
{"formula": "Cs3AtCl2", "space_group": "P-3m1", "property": "band gap", "method": {"name": "HSE06, without phonons or spin–orbit coupling, but for the values that name the coupling", "program": "dft", "known_error": "We have no test against measurement on compounds of At, and in our tests on ten ionic halides to which it gave 4 to 6 eV, HSE06 was 1.1 to 2.6 eV narrower than the measured band gap."}, "notes": ["The change that spin–orbit coupling makes to the gap is from HSE06 made self-consistent with it.", "The remaining notes are on the crystal's structure and ground state.", "Nearly all the compounds of At from which the hull is built are copies of like elements' compounds, so a missing competing phase is likelier than usual.", "Spin–orbit coupling, left out unless a result names it, is strong in At. In our r²SCAN tests it raised four astatides' formation energies by 0.2 eV per At atom, lowered KAtF₄'s by as much, and narrowed the astatides' gaps by up to 0.9 eV."], "values": {"band_gap_eV": 4.31, "gap_type": "direct", "valence_top_at": "Γ", "conduction_bottom_at": "Γ", "least_direct_gap_eV": 4.31, "band_gap_with_spin_orbit_eV": 3.45, "least_direct_gap_with_spin_orbit_eV": 3.45}, "structure": {"cell": {"a": 5.099, "c": 12.467}, "sites": [["Cs", "1a", 0, 0, 0], ["Cs", "2d", "1/3", "2/3", 0.2999], ["At", "1b", 0, 0, 0.5], ["Cl", "2d", "1/3", "2/3", 0.8503]], "relaxed_in": "r²SCAN+rVV10", "starting_structure": "a guess, made by putting other elements into another crystal's structure, with its cell estimated from like compounds, by learned potentials and a fit to DFT's volumes"}, "ground_state": {"method": "r²SCAN+rVV10", "program": "dft", "energy_above_hull_meV_per_atom": 51, "band_gap_eV": 3.78, "band_gap_with_spin_orbit_eV": 2.99, "magnetic_order": "none"}, "run_times": {"this_property": ["HSE06 single point with band energies (6 atoms, 36 k-points, bands at 3 k-points): 20 s on 16 vCPUs (AMD EPYC).", "HSE06 single point (6 atoms, 36 k-points): 6 s on 16 vCPUs (AMD EPYC).", "HSE06+SOC single point (6 atoms, 36 k-points): 2.2 min on 16 vCPUs (Intel Xeon).", "Together these used 42 vCPU-minutes."]}}